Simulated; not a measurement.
{"formula": "C12H18Br4", "space_group": "Cc", "property": "point defect", "of": {"defect": "Br vacancy", "site": ["Br", "4a", 0.3645, 0.02, 0.3069]}, "method": {"name": "HSE06 supercell at one k-point, with the atoms held where r²SCAN+rVV10 left them after a search in PBEsol, and corrected for its size", "program": "VASP 6.6.1, with our DFT code for the band gap and the permittivities, and pydefect 0.10.1 for the correction", "known_error": "Seven anion vacancies' levels were 0.5 eV from measured ones on average."}, "notes": ["Charges from +3 to −1 were calculated, in a supercell of 204 atoms whose images lie 11.4 Å apart. There, at one mean-value k-point, away from Γ, VASP relaxed 13 defect structures with PBEsol, and then, with r²SCAN+rVV10, the best at each charge that the defect held. A relaxation stops, often at its first step in the second functional, once it is predicted to gain under 4 meV more in the first or 8 meV in the second, and that gain is counted. One that runs out of steps may have up to 50 meV left. The size correction (after Kumagai and Oba) uses a static permittivity of 2.9 to 3.2 by axis. Of three sites it is on the one that is lowest at a charge of +1, by 0.11 and 0.27 eV in PBEsol. Its other charges were started only there, and on another site its levels may differ. Of the four sites that Br has, only three were calculated.", "Only the nearest neighbours are listed, so longer bonds may be left out.", "The remaining notes are on the crystal's structure and ground state.", "In a crystal of molecules, the gap in r²SCAN+rVV10 was typically 35 to 45% narrower than by G₀W₀ in our tests."], "caution": "Some of these results are doubtful; see the notes after them.", "values": {"host_band_gap_eV": 5.36, "stable_charges": [1, 0, -1], "transition_levels": [{"charges": "+1/0", "above_valence_band_eV": 1.02, "below_conduction_band_eV": 4.34}, {"charges": "0/-1", "above_valence_band_eV": 2.47, "below_conduction_band_eV": 2.89}]}, "structure": {"cell": {"a": 6.545, "b": 31.113, "c": 7.548, "beta": 108.2}, "sites": [["C", "4a", 0, 0.0491, 0], ["C", "4a", 0.0085, 0.0815, 0.685], ["C", "4a", 0.1967, 0.1051, 0.2447], ["C", "4a", 0.2086, 0.1086, 0.7373], ["C", "4a", 0.2106, 0.0658, 0.1306], ["C", "4a", 0.2081, 0.1514, 0.7276], ["C", "4a", 0.3346, 0.1904, 0.0943], ["C", "4a", 0.3914, 0.2121, 0.9366], ["C", "4a", 0.3915, 0.4221, 0.3332], ["C", "4a", 0.4026, 0.1796, 0.7861], ["C", "4a", 0.4097, 0.1286, 0.3313], ["C", "4a", 0.4786, 0.1535, 0.1872], ["H", "4a", 0.0342, 0.3948, 0.899], ["H", "4a", 0.021, 0.017, 0.9513], ["H", "4a", 0.0443, 0.2709, 0.4905], ["H", "4a", 0.0487, 0.34, 0.3345], ["H", "4a", 0.0436, 0.0492, 0.6457], ["H", "4a", 0.0539, 0.1681, 0.6786], ["H", "4a", 0.0766, 0.1268, 0.1556], ["H", "4a", 0.1312, 0.0956, 0.3552], ["H", "4a", 0.1702, 0.1782, 0.043], ["H", "4a", 0.2333, 0.4362, 0.2646], ["H", "4a", 0.2682, 0.2361, 0.8747], ["H", "4a", 0.3184, 0.0707, 0.0474], ["H", "4a", 0.3629, 0.0918, 0.784], ["H", "4a", 0.3642, 0.3899, 0.3804], ["H", "4a", 0.3941, 0.1505, 0.4391], ["H", "4a", 0.3921, 0.4044, 0.0615], ["H", "4a", 0.4161, 0.1984, 0.6675], ["H", "4a", 0.4901, 0.132, 0.0766], ["Br", "4a", 0.2785, 0.3263, 0.7948], ["Br", "4a", 0.2901, 0.46, 0.6397], ["Br", "4a", 0.3119, 0.2344, 0.2777], ["Br", "4a", 0.3645, 0.02, 0.3069]], "relaxed_in": "r²SCAN+rVV10", "starting_structure": "a measured one from the Crystallography Open Database"}, "ground_state": {"method": "r²SCAN+rVV10", "program": "our DFT code", "energy_above_hull_meV_per_atom": 88, "magnetic_order": "none"}, "notes_on_the_results": {"notes": ["VASP then ran HSE06 on three of the defect's structures and on the perfect cell, with the atoms held. Those are the states that were stable in r²SCAN or might become so, and the hybrid hasn't tested any other charge. The valence-band top is the perfect cell's highest level, moved by r²SCAN's step from its k-point to the true top, and the gap of 5.4 eV is HSE06's by our DFT code.", "As the Fermi level rises through the gap, the defect's charge goes from +1 to 0, then −1. (+1/0) lies 1.02 eV above the valence-band top and 4.34 eV below the conduction-band bottom. (0/−1) lies 2.47 eV above the valence-band top and 2.89 eV below the conduction-band bottom.", "Counting from the valence-band top, the study from r²SCAN+rVV10's energies, in the same gap, has (+1/0) at 0.89 eV; (0/−1) at 2.51 eV.", "At a charge of +1, one H atom nearby moves 2.0 Å towards the site, and then has 1 C at 1.10 Å, and one Br and one C have formed a bond of 2.20 Å. At a charge of 0, with one unpaired electron and 58% of the atoms' spin on one C, one H atom nearby moves 1.4 Å towards the site, and then has 1 C at 1.09 Å. At a charge of −1, one H atom nearby moves 1.7 Å towards the site, and then has 1 C at 1.09 Å, while one other H atom moves 1.0 Å.", "At a charge of 0, HSE06 leaves a force of 0.8 eV/Å, net of any in the perfect cell, on an atom, so that state might gain up to some tenths of an eV by relaxing.", "HSE06 often makes so wide a gap too narrow, by a few tenths of an eV or, in the widest, by over 2 eV, so levels may lie further from one edge or both than is given, and one just inside the true gap may be missed."]}, "run_times": {"this_property": ["Our DFT code, r²SCAN single point, 2 runs (68 atoms): 12 s (15 k-points) and 27 s (60 k-points) on 16 vCPUs (AMD EPYC).", "Our DFT code, r²SCAN single point with band energies, 3 runs (68 atoms): from 17 s (15 k-points, bands at 13 k-points) to 29 s (15 k-points, bands at 35 k-points) on 16 vCPUs (AMD EPYC), summing to 65 s.", "Our DFT code, HSE06 single point with band energies (68 atoms, 9 k-points, bands at 2 k-points): 2.0 min on 32 vCPUs (AMD EPYC).", "Our DFT code, r²SCAN DFPT Γ-point phonons, permittivity and Born charges with their ground state (68 atoms, 15 k-points, further k-points of its own for the field's response): 5.5 min on 16 vCPUs (AMD EPYC).", "pydefect, finite-size charge corrections, 14 runs: 2 to 4 s each on 4 vCPUs, summing to 38 s.", "Its runs, timed or not, include those on the perfect crystal, and the semilocal search for the defect's structures."]}}